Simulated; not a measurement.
{"formula": "Sr4N2IF", "space_group": "R-3m", "property": "Bader charges", "method": {"name": "r²SCAN, with Bader's analysis of the density", "program": "our DFT code", "known_error": "In our tests on over 100 crystals, our DFT code's and VASP's mean charges of an element differed by 0.01 e in the median, and by about 0.3 e at most, in perchlorates, where our DFT code's match a calculation with all the electrons."}, "notes": ["Sites are numbered by element in the order of the structure's list, and are given only where an element's atoms differ by 0.05 e or more.", "A Bader charge is not an oxidation state: in a salt it's usually smaller, and in an alloy it also counts how the atoms share the space.", "Our own script averages the atoms' charges, and gives any maximum of the density on a bond between two like atoms of a non-metal or metalloid to those atoms.", "The values leave out spin–orbit coupling.", "The remaining notes are on the crystal's structure and ground state.", "The gap in r²SCAN is typically 20 to 30% too narrow, by our tests."], "structure": {"cell": {"a": 3.903, "c": 41.43}, "sites": [["Sr", "6c", 0, 0, 0.1272], ["Sr", "6c", 0, 0, 0.396], ["N", "6c", 0, 0, 0.2384], ["I", "3a", 0, 0, 0], ["F", "3b", 0, 0, 0.5]], "relaxed_in": "r²SCAN", "starting_structure": "a calculated one, made by putting other elements into a structure from the Materials Project or the Crystallography Open Database and relaxing it with the learned potential PET-OMat"}, "values": {"mean_charges_e": {"Sr": 1.44, "N": -2.01, "I": -0.81, "F": -0.91}, "charges_of_unlike_sites_e": {"Sr1": 1.46, "Sr2": 1.41}, "mean_basin_volumes_Å3": {"Sr": 19.2, "N": 22.8, "I": 42.4, "F": 17.4}}, "ground_state": {"method": "r²SCAN", "program": "our DFT code", "energy_above_hull_meV_per_atom": 17, "magnetic_order": "none"}, "run_times": {"this_property": ["Our DFT code, r²SCAN single point with Bader charges (8 atoms, 256 k-points): 11 s on 4 vCPUs (Intel Xeon)."]}}